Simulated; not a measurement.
{"series": "Core levels after adsorption of Ru(acac)3 on the close-packed faces of bare metals", "what_changes": "the metal", "about": "These values are gathered from the members' own records, and the series may have further members that aren't given here. A pair of members is compared in the methods that have both. The methods disagree on it if two put it in opposite orders, each by more than any stated margin, and it's otherwise too close to tell if one is within that margin. Signs are counted likewise. A percentage is null where the mean size is within the margin. Agreement between methods doesn't show that they're right.", "quantities": [{"quantity": "Ru 3d5/2 binding energy from the Fermi level, in eV", "methods_and_checks": ["Plane-wave PAW DFT in VASP 6.6.1, as the difference of total energies with and without a core hole, corrected on a surface for the hole's periodic images. Each functional takes the same structure, which r²SCAN+rVV10 in our DFT code relaxed, mostly from a learned potential's proposal. Each element's binding energies are tied to one measured line, so the functionals' agreement on their size shows little, and it's their changes between members that test them. The runs have a frozen core, and on our test molecules r²SCAN's 2p shifts of Al, Si, P and S were on average 6 to 7% larger than all-electron PySCF's, by up to 0.6 eV, and some metals' were off by as large a share or more. A small shift whose initial- and final-state parts nearly cancel can be off by a larger one. A member with unlike atoms of an element gives the sort that its note names. Unless the quantity names an element, that atom can be of another element from one member to the next, as the one that binds comes first. Outside metals each face has its own zero, its vacuum level, so a change of binding energy between faces includes that of their potentials, and spectra wouldn't show it as it stands. Members can differ in their site and coverage, and their own records have the known errors."], "members": [{"member": "bare Mo(110)", "note": "3d5/2 of Ru in Ru(acac)3, bonded to 5 O, and to 2 Mo of the surface; its own record has a doubt; its sort is unchecked against measurements", "r²SCAN": 280.33, "RPBE": 280.22, "PBEsol": 280.23}, {"member": "bare Ru(0001)", "note": "3d5/2 of Ru in Ru(acac)3, bonded to 5 O, and to 2 Ru of the surface; its own record has a doubt; its sort is unchecked against measurements", "r²SCAN": 280.62, "RPBE": 280.52, "PBEsol": 280.54}], "agreement": {"margin": 0.1, "all methods": {"on_each_member's_sign": {"agree": 2, "disagree": 0}, "on_each_pair's_order": {"agree": 1, "disagree": 0}}, "RPBE against r²SCAN": {"on_each_member's_sign": {"agree": 2, "disagree": 0}, "on_each_pair's_order": {"agree": 1, "disagree": 0}, "mean_difference": -0.105, "mean_absolute_difference_as_percent_of_the_mean_size": 0.0, "mean_absolute_difference_in_changes_between_members_as_percent_of_their_mean_size": 3.4}, "PBEsol against r²SCAN": {"on_each_member's_sign": {"agree": 2, "disagree": 0}, "on_each_pair's_order": {"agree": 1, "disagree": 0}, "mean_difference": -0.09, "mean_absolute_difference_as_percent_of_the_mean_size": 0.0, "mean_absolute_difference_in_changes_between_members_as_percent_of_their_mean_size": 6.9}}}, {"quantity": "O 1s binding energy from the Fermi level, in eV", "methods_and_checks": ["Plane-wave PAW DFT in VASP 6.6.1, as the difference of total energies with and without a core hole, corrected on a surface for the hole's periodic images. Each functional takes the same structure, which r²SCAN+rVV10 in our DFT code relaxed, mostly from a learned potential's proposal. Each element's binding energies are tied to one measured line, so the functionals' agreement on their size shows little, and it's their changes between members that test them. The runs have a frozen core, and on our test molecules r²SCAN's 2p shifts of Al, Si, P and S were on average 6 to 7% larger than all-electron PySCF's, by up to 0.6 eV, and some metals' were off by as large a share or more. A small shift whose initial- and final-state parts nearly cancel can be off by a larger one. A member with unlike atoms of an element gives the sort that its note names. Unless the quantity names an element, that atom can be of another element from one member to the next, as the one that binds comes first. Outside metals each face has its own zero, its vacuum level, so a change of binding energy between faces includes that of their potentials, and spectra wouldn't show it as it stands. Members can differ in their site and coverage, and their own records have the known errors."], "members": [{"member": "bare Mo(110)", "note": "1s of O in Ru(acac)3, bonded to C, and to 3 Mo of the surface; its own record has a doubt; its sort is unchecked against measurements", "r²SCAN": 532.02, "RPBE": 532.06, "PBEsol": 532.28}, {"member": "bare Ru(0001)", "note": "1s of O in Ru(acac)3, bonded to C and Ru, and to Ru of the surface; the mean of 1 at 531.17 and 2 at 531.95 in r²SCAN; its own record has a doubt; its sort is unchecked against measurements", "r²SCAN": 531.69, "RPBE": 531.69, "PBEsol": 531.88}], "agreement": {"margin": 0.1, "all methods": {"on_each_member's_sign": {"agree": 2, "disagree": 0}, "on_each_pair's_order": {"agree": 1, "disagree": 0}}, "RPBE against r²SCAN": {"on_each_member's_sign": {"agree": 2, "disagree": 0}, "on_each_pair's_order": {"agree": 1, "disagree": 0}, "mean_difference": 0.02, "mean_absolute_difference_as_percent_of_the_mean_size": 0.0, "mean_absolute_difference_in_changes_between_members_as_percent_of_their_mean_size": 12.1}, "PBEsol against r²SCAN": {"on_each_member's_sign": {"agree": 2, "disagree": 0}, "on_each_pair's_order": {"agree": 1, "disagree": 0}, "mean_difference": 0.225, "mean_absolute_difference_as_percent_of_the_mean_size": 0.0, "mean_absolute_difference_in_changes_between_members_as_percent_of_their_mean_size": 21.2}}}, {"quantity": "C 1s binding energy from the Fermi level, in eV", "methods_and_checks": ["Plane-wave PAW DFT in VASP 6.6.1, as the difference of total energies with and without a core hole, corrected on a surface for the hole's periodic images. Each functional takes the same structure, which r²SCAN+rVV10 in our DFT code relaxed, mostly from a learned potential's proposal. Each element's binding energies are tied to one measured line, so the functionals' agreement on their size shows little, and it's their changes between members that test them. The runs have a frozen core, and on our test molecules r²SCAN's 2p shifts of Al, Si, P and S were on average 6 to 7% larger than all-electron PySCF's, by up to 0.6 eV, and some metals' were off by as large a share or more. A small shift whose initial- and final-state parts nearly cancel can be off by a larger one. A member with unlike atoms of an element gives the sort that its note names. Unless the quantity names an element, that atom can be of another element from one member to the next, as the one that binds comes first. Outside metals each face has its own zero, its vacuum level, so a change of binding energy between faces includes that of their potentials, and spectra wouldn't show it as it stands. Members can differ in their site and coverage, and their own records have the known errors."], "members": [{"member": "bare Mo(110)", "note": "1s of C in Ru(acac)3, bonded to O and 2 C, and to Mo of the surface; the mean of 2 at 285.21 and 2 at 285.43 in r²SCAN; its own record has a doubt; its sort is unchecked against measurements", "r²SCAN": 285.32, "RPBE": 285.34, "PBEsol": 285.5}, {"member": "bare Ru(0001)", "note": "1s of C in Ru(acac)3, bonded to O and 2 C, and to Ru of the surface; the mean of 2 at 285.20 and 1 at 285.98 in r²SCAN; its own record has a doubt; its sort is unchecked against measurements", "r²SCAN": 285.46, "RPBE": 285.45, "PBEsol": 285.62}], "agreement": {"margin": 0.1, "all methods": {"on_each_member's_sign": {"agree": 2, "disagree": 0}, "on_each_pair's_order": {"agree": 1, "disagree": 0}}, "RPBE against r²SCAN": {"on_each_member's_sign": {"agree": 2, "disagree": 0}, "on_each_pair's_order": {"agree": 1, "disagree": 0}, "mean_difference": 0.005, "mean_absolute_difference_as_percent_of_the_mean_size": 0.0, "mean_absolute_difference_in_changes_between_members_as_percent_of_their_mean_size": 21.4}, "PBEsol against r²SCAN": {"on_each_member's_sign": {"agree": 2, "disagree": 0}, "on_each_pair's_order": {"agree": 1, "disagree": 0}, "mean_difference": 0.17, "mean_absolute_difference_as_percent_of_the_mean_size": 0.1, "mean_absolute_difference_in_changes_between_members_as_percent_of_their_mean_size": 14.3}}}, {"quantity": "shift from the substrate's own line, of a surface atom that the species has changed, in eV", "methods_and_checks": ["Plane-wave PAW DFT in VASP 6.6.1, as the difference of total energies with and without a core hole, corrected on a surface for the hole's periodic images. Each functional takes the same structure, which r²SCAN+rVV10 in our DFT code relaxed, mostly from a learned potential's proposal. Each element's binding energies are tied to one measured line, so the functionals' agreement on their size shows little, and it's their changes between members that test them. The runs have a frozen core, and on our test molecules r²SCAN's 2p shifts of Al, Si, P and S were on average 6 to 7% larger than all-electron PySCF's, by up to 0.6 eV, and some metals' were off by as large a share or more. A small shift whose initial- and final-state parts nearly cancel can be off by a larger one. A member with unlike atoms of an element gives the sort that its note names. Unless the quantity names an element, that atom can be of another element from one member to the next, as the one that binds comes first. Outside metals each face has its own zero, its vacuum level, so a change of binding energy between faces includes that of their potentials, and spectra wouldn't show it as it stands. Members can differ in their site and coverage, and their own records have the known errors."], "members": [{"member": "bare Mo(110)", "note": "3d5/2 of surface Mo bonded to 10 Mo, and to 2 O and Ru of the species; its own record has a doubt; its sort is unchecked against measurements", "r²SCAN": 0.21, "RPBE": 0.2, "PBEsol": 0.21}, {"member": "bare Ru(0001)", "note": "3d5/2 of surface Ru bonded to 9 Ru, and to O of the species; its own record has a doubt; its sort is unchecked against measurements", "r²SCAN": -0.11, "RPBE": -0.09, "PBEsol": -0.07}], "agreement": {"margin": 0.1, "all methods": {"on_each_member's_sign": {"agree": 1, "disagree": 0, "too_close_to_tell": 1}, "on_each_pair's_order": {"agree": 1, "disagree": 0}}, "RPBE against r²SCAN": {"on_each_member's_sign": {"agree": 1, "disagree": 0, "too_close_to_tell": 1}, "on_each_pair's_order": {"agree": 1, "disagree": 0}, "mean_difference": 0.005, "mean_absolute_difference_as_percent_of_the_mean_size": 9.4, "mean_absolute_difference_in_changes_between_members_as_percent_of_their_mean_size": 9.4}, "PBEsol against r²SCAN": {"on_each_member's_sign": {"agree": 1, "disagree": 0, "too_close_to_tell": 1}, "on_each_pair's_order": {"agree": 1, "disagree": 0}, "mean_difference": 0.02, "mean_absolute_difference_as_percent_of_the_mean_size": 12.5, "mean_absolute_difference_in_changes_between_members_as_percent_of_their_mean_size": 12.5}}}]}